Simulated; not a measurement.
{"formula": "Na2CeNpCl8", "space_group": "P-1", "property": "electric field gradients and quadrupole couplings", "method": {"name": "r²SCAN+U (U = 1 eV on Ce and 1 eV on Np)", "program": "dft", "known_error": "In our tests on 74 crystals, none a known magnet or with a U, 83 quadrupole couplings lay typically 10% from the measured ones, but small ones can be far off, and in four salts with nearly degenerate d orbitals Fe's Mössbauer splittings were mostly 1.6 to 3 times too large."}, "notes": ["The gradients are for atoms at rest. Vzz is the tensor's principal value of largest size. A coupling is the size of eQVzz/h, for the isotope's tabulated quadrupole moment Q (Stone, IAEA, INDC(NDS)-0833, 2021). A site's number counts its element's sites in the structure's order.", "Spin–orbit coupling is left out, which can move the gradients at and beside Ce and Np. In our tests it moved some heavy elements' by next to nothing, and Bi's in Bi₂Se₃ by over half.", "The gradients are those of the magnetic state, whose order, uneven filling of the orbitals or slight distortion can give a site a gradient or an asymmetry that the structure's symmetry forbids. Where it makes a site's atoms differ, the largest is given. An NQR line leaves out the hyperfine field of that order, which would split it.", "The remaining notes are on the crystal's structure and ground state.", "The ground state's moments on neptunium are the spins alone, without the orbital moments that spin–orbit coupling brings. The real moments on neptunium, and their order, may be quite different, or they may vanish.", "In our tests on UO₂, CeO₂ and CeF₃, the gap in r²SCAN+U was about 1 to 3 eV too narrow (against the measured gaps in Chen and Kaltsoyannis, J. Phys. Chem. C 126, 11426, 2022; Lukens et al., Chemical Science, 2023; and Itoh et al., Journal of Luminescence, 2009).", "With spin–orbit coupling a gap in r²SCAN+U is usually too narrow, so it needn't be nearer the real one than the gap without.", "r²SCAN+U can choose the wrong magnetic order, or give one to a crystal that really has none."], "caution": "Some of these results are doubtful; see the notes after them.", "structure": {"cell": {"a": 6.358, "b": 6.531, "c": 8.589, "alpha": 90.54, "beta": 90.58, "gamma": 91.99}, "sites": [["Na", "2i", 0.4992, 0.4986, 0.7491], ["Ce", "1a", 0, 0, 0], ["Np", "1b", 0, 0, 0.5], ["Cl", "2i", 0.2198, 0.8331, 0.7488], ["Cl", "2i", 0.2247, 0.8389, 0.2521], ["Cl", "2i", 0.2724, 0.328, 0.4958], ["Cl", "2i", 0.2738, 0.3278, 0.9984]], "relaxed_in": "r²SCAN+U (U = 1 eV on Ce and 1 eV on Np)", "starting_structure": "a calculated one from the Alexandria database"}, "values": {"sites": {"Na": {"Vzz_1e21_V_per_m2": 0.47, "asymmetry": 0.77, "isotope": "23Na", "quadrupole_coupling_size_MHz": 1.17, "highest_NQR_line_MHz": 0.641}, "Ce": {"Vzz_1e21_V_per_m2": null}, "Np": {"Vzz_1e21_V_per_m2": null}, "Cl1": {"Vzz_1e21_V_per_m2": -5.13, "asymmetry": 0.2, "Vzz_axis": "at 89° to its shortest bond (to Np)", "isotope": "35Cl", "quadrupole_coupling_size_MHz": 10.1, "highest_NQR_line_MHz": 5.1}, "Cl2": {"Vzz_1e21_V_per_m2": -5.15, "asymmetry": 0.21, "Vzz_axis": "at 87° to its shortest bond (to Np)", "isotope": "35Cl", "quadrupole_coupling_size_MHz": 10.2, "highest_NQR_line_MHz": 5.13}, "Cl3": {"Vzz_1e21_V_per_m2": 3.13, "asymmetry": 0.93, "Vzz_axis": "towards a neighbouring Np", "isotope": "35Cl", "quadrupole_coupling_size_MHz": 6.19, "highest_NQR_line_MHz": 3.52}, "Cl4": {"Vzz_1e21_V_per_m2": 2.6, "asymmetry": 0.97, "isotope": "35Cl", "quadrupole_coupling_size_MHz": 5.15, "highest_NQR_line_MHz": 2.95}}}, "ground_state": {"method": "r²SCAN+U", "program": "dft", "energy_above_hull_meV_per_atom": 61, "magnetic_order": "ferromagnetic", "kind_of_order_is_decided_in_this_method": false}, "notes_on_the_results": {"notes": ["In 10²¹ V/m², Vzz comes out as +10.5 (asymmetry 0.97) at Ce and +26.5 (asymmetry 0.86) at Np. That isn't given as a value, since the f shell may be partly filled, and this calculation can't be relied on for which of its orbitals are filled.", "By Löwdin's projections, Cl1's p orbital along the axis of Vzz holds 1.88 electrons, and the two across it 1.79 each on average; Cl2's p orbital along the axis of Vzz holds 1.88 electrons, and the two across it 1.79 each on average; Cl3's p orbital along the axis of Vzz holds 1.80 electrons, and the two across it 1.89 each on average. These counts move charge from anions to cations, so they compare only between sites with like neighbours, and to about 0.03 electron. In our tests an imbalance of under 0.2 electron followed the gradient poorly.", "Where the asymmetry is near 1, Vzz's sign and axis say little.", "The remaining notes are on the crystal's structure and ground state.", "The magnetic order is undecided, since the lowest states are too close to rank with confidence.", "The magnetic order is in doubt, since the runs that ranked the orders may have filled the orbitals differently.", "The electrons with a U may settle in several states, and this is the lowest that a search found in this cell. An order of f orbitals can distort a crystal far more here than it really does."]}, "run_times": {"this_property": ["r²SCAN+U single point with electric field gradients (12 atoms, 108 k-points, spin-polarised): 2.5 min on 16 vCPUs (Intel Xeon).", "r²SCAN+U single point (12 atoms, 108 k-points, spin-polarised): 3.0 min on 16 vCPUs (Intel Xeon).", "Together these used 88 vCPU-minutes."]}}